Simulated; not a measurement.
{"formula": "Rb2KCdF5", "space_group": "Immm", "property": "electric field gradients and quadrupole couplings", "method": {"name": "r²SCAN", "program": "dft", "known_error": "In our tests on 74 crystals, 83 quadrupole couplings of various elements lay typically 10% from the measured ones, and within 25% four times in five, though small ones can be far off."}, "notes": ["The gradients are for atoms at rest. Vzz is the tensor's principal value of largest size. A coupling is the size of eQVzz/h, for the isotope's tabulated quadrupole moment Q (Stone, IAEA, INDC(NDS)-0833, 2021). A site's number counts its element's sites in the structure's order.", "The remaining notes are on the crystal's structure and ground state.", "The gap of a halide in r²SCAN is typically 25 to 35% too narrow, by our tests."], "structure": {"cell": {"a": 4.321, "b": 6.271, "c": 13.225}, "sites": [["Rb", "4i", 0, 0, 0.2885], ["K", "2b", 0, 0.5, 0.5], ["Cd", "2d", 0.5, 0, 0.5], ["F", "2c", 0.5, 0.5, 0], ["F", "8l", 0, 0.253, 0.1217]], "relaxed_in": "r²SCAN", "starting_structure": "a calculated one from the Alexandria database"}, "values": {"sites": {"Rb": {"Vzz_1e21_V_per_m2": -6.33, "asymmetry": 0.09, "isotope": "87Rb", "quadrupole_coupling_size_MHz": 20.4, "highest_NQR_line_MHz": 10.2}, "K": {"Vzz_1e21_V_per_m2": 1.45, "asymmetry": 0.79, "Vzz_axis": "along c", "isotope": "39K", "quadrupole_coupling_size_MHz": 2.11, "highest_NQR_line_MHz": 1.16}, "Cd": {"Vzz_1e21_V_per_m2": 0.98, "asymmetry": 0.42}, "F1": {"Vzz_1e21_V_per_m2": 7.47, "asymmetry": 0.2}, "F2": {"Vzz_1e21_V_per_m2": 3.47, "asymmetry": 0.27}}}, "ground_state": {"method": "r²SCAN", "program": "dft", "energy_above_hull_meV_per_atom": 55, "magnetic_order": "none"}, "run_times": {"this_property": ["r²SCAN single point with electric field gradients (9 atoms, 192 k-points): 16 s on 4 vCPUs (Intel Xeon)."]}}